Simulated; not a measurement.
{"formula": "CrZnAl2", "space_group": "P4/mmm", "property": "magnetic ground state among collinear orders", "method": {"name": "r²SCAN", "program": "dft", "known_error": "On metals of V to Ni other than oxides and halides in our tests, it told rightly whether a magnet has a net moment or is an antiferromagnet in 82 of 96, made strong magnets' net moments 14% too large on average, and gave moments to 13 of 22 that have no magnetic order. Its competing phases and elements may have used any of our builds. Put on one zero, their energies agreed within 0.13 meV per atom in nine of ten, but about one magnetic run in fifty ended in another state."}, "notes": ["The moments are spins alone, and a site's is that within a sphere whose radius is about 0.4 of its atom's shortest bond.", "The polarisation is averaged over about 0.1 eV.", "Moments that are too large can reverse the polarisation's sign, as they do in iron.", "r²SCAN puts the magnetic metals Cr, Fe and Co too low in energy beside many of their compounds, so one that has been made can seem unstable, most of all where that element is among its competing phases.", "In our tests r²SCAN made most magnetic metals' net moments too large, a few by over half. A weak moment can be several times too large, and even a large one may not be real."], "caution": "Some of these results are doubtful; see the notes after them.", "values": {"magnetic_order": "ferromagnetic", "kind_of_order_is_decided_in_this_method": true, "net_moment_μB_per_formula_unit": 2.92, "magnetisation_T": 0.59, "site_moments_μB": {"Cr": 2.99, "Zn": -0.05, "Al": -0.08}, "spin_polarisation_at_fermi_level_percent": 10, "list_of_orders": [{"order": "parallel spins", "energy_meV_per_magnetic_atom": 0}, {"order": "spins opposed in none of the Cr–Cr pairs at 3.78 Å and 1/4 at 3.91 Å", "energy_meV_per_magnetic_atom": 40}, {"order": "spins opposed in none of the Cr–Cr pairs at 3.78 Å and half at 3.91 Å", "energy_meV_per_magnetic_atom": 115}, {"order": "spins opposed in all of the Cr–Cr pairs at 3.78 Å and half at 3.91 Å", "energy_meV_per_magnetic_atom": 164}]}, "structure": {"cell": {"a": 3.906, "c": 3.788}, "sites": [["Cr", "1a", 0, 0, 0], ["Zn", "1c", 0.5, 0.5, 0], ["Al", "2e", 0, 0.5, 0.5]], "relaxed_in": "r²SCAN", "starting_structure": "a calculated one from the Alexandria database"}, "ground_state": {"method": "r²SCAN", "program": "dft", "energy_above_hull_meV_per_atom": 31}, "notes_on_the_results": {"notes": ["By their coarse meshes of k-points, the list's energies can be several meV off.", "This is the lowest state found from eight collinear starts. The list's distances and energies, per Cr, are from rougher runs with fewer k-points, on the structure relaxed from parallel spins. With the two compared states relaxed and with the full k-points, the best other state lies 24 meV per Cr higher. The best other state turns over less often than the simplest orders do, as with two layers up and two down, or unevenly, as with one spin in four. Against parallel spins, the lowest of the simplest lies at +113 meV per Cr with the full k-points. The list leaves out further states, from +193 up."]}}